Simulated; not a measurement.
{"formula": "K3Mg(CO3)(PO4)", "space_group": "Pmmn", "property": "relaxed structure and formation energy", "method": {"name": "r²SCAN", "program": "dft", "known_error": "On oxides and halides in our tests, it missed measured formation enthalpies by 0.07 eV per atom and volumes by 1% on average. Its competing phases and elements may have used any of our builds. Put on one zero, their energies agreed within 0.13 meV per atom in nine of ten, but about one magnetic run in fifty ended in another state."}, "notes": ["The hull is built from a list of measured and predicted phases of these elements, in the same method. Most of those were relaxed by a learned potential and then loosely by DFT, which in a few left the potential's cell as it was.", "A label such as K1 counts that element's sites, in the structure's order.", "The gap in r²SCAN is typically 20 to 30% too narrow, by our tests."], "values": {"formation_energy_eV_per_atom": -2.368, "energy_above_hull_meV_per_atom": 0, "cohesive_energy_eV_per_atom": 5.07, "band_gap_eV": 5.45, "gap_is_direct": true, "least_direct_gap_eV": 5.45, "density_g_per_cm3": 2.76, "volume_Å3_per_atom": 13.73, "magnetic_order": "none", "dimensions_of_bonding": 3, "is_polar": false, "nearest_neighbours_Å": {"C–O": 1.28, "P–O": 1.54, "Mg–O": 1.99, "K–O": 2.7}, "neighbours": {"K1": "6 O (2 at 2.70, 2 at 2.72 and 2 at 2.81 Å) and 4 C (2 at 3.14 and 2 at 3.39 Å) [6 more O at 3.59 to 3.65 Å]", "K2": "9 O at 2.76 to 3.06 Å [1 more O at 3.61 Å]", "Mg": "6 O (2 at 1.99 and 4 at 2.15 Å) [MgO₆ octahedron, angles 62 to 102°]", "C": "3 O (1 at 1.28 and 2 at 1.30 Å) and 4 K (2 at 3.14 and 2 at 3.39 Å)", "P": "4 O at 1.54 Å", "O1": "1 C at 1.28 Å and 4 K (2 at 2.76 and 2 at 2.81 Å)", "O2": "1 P at 1.54 Å, 1 Mg at 2.15 Å and 3 K (1 at 2.72 and 2 at 2.84 Å)", "O3": "1 P at 1.54 Å, 1 Mg at 1.99 Å and 4 K (2 at 2.82 and 2 at 3.06 Å)", "O4": "1 C at 1.30 Å, 1 Mg at 2.15 Å and 3 K (1 at 2.70 and 2 at 2.78 Å)"}, "shortest_distances_of_other_pairs_Å": {"K–P": 3.22, "K–K": 3.24, "K–Mg": 3.36}, "lowest_mixture_of_other_formulas": [{"formula": "KMgPO4", "space_group": "P2_1/c", "share_of_atoms": 0.538, "formation_energy_eV_per_atom": -2.721, "structure_is_from": "the Materials Project"}, {"formula": "K2CO3", "space_group": "P2_1/c", "share_of_atoms": 0.462, "formation_energy_eV_per_atom": -1.914, "structure_is_from": "the Materials Project"}], "energy_above_that_mixture_meV_per_atom": -19}, "structure": {"origin_choice": 2, "cell": {"a": 5.606, "b": 6.785, "c": 9.388}, "sites": [["K", "2a", 0.25, 0.25, 0.0696], ["K", "4e", 0.25, 0.5111, 0.7068], ["Mg", "2b", 0.25, 0.75, 0.35], ["C", "2b", 0.25, 0.75, 0.0811], ["P", "2a", 0.25, 0.25, 0.421], ["O", "2b", 0.25, 0.75, 0.9448], ["O", "4e", 0.25, 0.0647, 0.3261], ["O", "4f", 0.0256, 0.25, 0.5161], ["O", "4f", 0.5529, 0.25, 0.8465]], "relaxed_in": "r²SCAN", "before_relaxation": {"source": "a calculated one from the Materials Project", "space_group": "P2_1/m", "cell": {"a": 5.652, "b": 6.929, "c": 9.624, "beta": 90.31}, "sites": [["K", "2e", 0.2393, 0.25, 0.4262], ["K", "4f", 0.2594, 0.513, 0.7804], ["Mg", "2e", 0.7701, 0.25, 0.8583], ["C", "2e", 0.7427, 0.25, 0.589], ["P", "2e", 0.2733, 0.25, 0.0741], ["O", "2e", 0.0887, 0.25, 0.954], ["O", "2e", 0.528, 0.25, 0.0117], ["O", "2e", 0.5489, 0.25, 0.6622], ["O", "2e", 0.7372, 0.25, 0.4542], ["O", "2e", 0.9434, 0.25, 0.6571], ["O", "4f", 0.2418, 0.0669, 0.1664]]}}, "notes_on_the_results": {"notes": ["DFT reaches this structure both by itself and after a learned potential has taken the relaxation's first steps. No distortion of lower symmetry was looked for, except any that an order of spins or orbitals brings, so the crystal may be unstable against one.", "The crystal's relaxation began in space group P2_1/m with 26 atoms in the primitive cell, and ended within 0.03 Å of the higher symmetry of space group Pmmn.", "Through its 6 O, Mg shares an edge with 1 C, and corners with 4 P. Through its 3 O, C shares an edge with 1 Mg. Through its 4 O, P shares corners with 4 Mg. That count leaves out K.", "The formation energy is relative to bcc K, hcp Mg, graphite, black P (measured enthalpies usually start from red P or else from white P, which lies higher) and O₂ molecules.", "No other structure of this formula was found to lie lower.", "No moments survive from a start with parallel spins.", "The band gap is direct, at Γ. The valence bands are as high at a point near k = (0, 0.28, 0), to within 0.01 eV. Here k is in the reciprocal axes of the conventional cell."]}, "run_times": {"relaxation_and_ground_state": ["The learned potential PET-MAD, first guess at the structure, which DFT may not use (26 atoms): 16 s on 4 vCPUs (AMD EPYC).", "r²SCAN single point (26 atoms, 36 k-points, spin-polarised): 11 s on 16 vCPUs (Intel Xeon).", "r²SCAN single point (26 atoms, 24 k-points, spin-polarised): 33 s on 4 vCPUs (Intel Xeon).", "r²SCAN relaxation, 3 runs (26 atoms): from 12 s (36 k-points, 7 steps) to 18 s (120 k-points, 2 steps) on 16 vCPUs (Intel Xeon), summing to 46 s.", "r²SCAN single point with band energies, 2 runs (26 atoms, 36 k-points): 8 s (bands at 20 k-points) and 25 s (bands at 77 k-points) on 16 vCPUs (Intel Xeon).", "r²SCAN single point with band energies (26 atoms, 36 k-points, bands at 8 k-points): 22 s on 4 vCPUs (Intel Xeon).", "Together these used 29 vCPU-minutes."]}}